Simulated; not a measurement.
{"film": "amorphous Zn₂SiO₄", "guest": "Sb", "charge": "+3", "method": "Plane-wave PAW DFT in our DFT code, at Γ, in fixed periodic cells with one added atom of the guest. Many starts were proposed by a learned potential, and r²SCAN found every structure here, with a cutoff of 330 eV, coarse grids and a held total spin. Energies are single points at those structures, with a free spin and the program's search for lower electronic states, in r²SCAN, r²SCAN+rVV10 and PBEsol at 570 eV, and in HSE06 and DD-PBE0 at 510 eV. (The cutoffs are smooth, and the program's warnings quote their upper ends, 10% higher.) Another method may prefer another site, spin or path than r²SCAN's. DD-PBE0 is PBE0 with 1/ε∞ of exact exchange, here 0.32. A full shell with a wide gap was tested for a magnetic state only in r²SCAN. There is no spin–orbit coupling, and no thermal or zero-point term. A cell's highest filled and lowest empty Kohn–Sham levels are given where they lie at the guest, shifted for its images, which can put them outside the gap.", "cells": "The film is modelled by 5 periodic cells, with no surface, which were chosen from 8 for a low energy and a wide gap. They were quenched from the melt, with springs to keep hot anions from pairing: 5 by the learned potential NEP89, under 1 GPa, at a median of about 8 K/ps. The learned potential PET-MAD-S 1.6 then annealed each briefly and kept whichever of 320 or more local disturbances lowered it, and r²SCAN+rVV10 relaxed it to zero stress. This record uses 2 of them.", "check_against_measurements": "This film and charge haven't been checked. In the method's main check, which it missed, singly charged ions' barriers in SiO₂ and As₂Se₃ were about a quarter too low. Six looser comparisons were from 56% too low to 31% too high, and four disputed or doubtful measurements were missed by factors of 2 to 9.", "known_errors": "Cells' barriers scatter by a median 21% of their mean. A missed chain leaves a barrier too high, and a missed site too low. Searched twice as hard from another seed, 11 barriers under 2.8 eV moved by a mean of 7% (37% at worst). Higher ones are usually too high: 11 moved by a mean of 12% (39% at worst), mostly downwards. The RPA, at r²SCAN's structures, differed from 113 full shells' barriers by a mean of 4%, and VASP's r²SCAN from 14 barriers by 1%. In cells four times as large, 9 barriers at charge +1 moved by a mean of 1.4%, and 3 other saddles weren't found again. Real films have rarer and deeper traps, and other defects, than a few small cells do.", "film_alone": {"atoms_in_a_cell": {"O": 64, "Si": 16, "Zn": 32}, "density_g_per_cm3": 4.56, "r²SCAN_permittivity_at_Γ_as_a_median_of_three_cells": {"static": 9.92, "optical": 3.15}, "gap_at_Γ_eV": {"r²SCAN": 2.85, "r²SCAN+rVV10": 2.79, "PBEsol": 2.27, "HSE06": 4.15, "DD-PBE0": 5.62}}, "definitions": "A cell's barrier is the highest top on the lowest chain of hops found that takes the guest from its lowest site to a site at least 10 Å away, and counts from the lowest site. The search, in r²SCAN, pulled the guest from the low sites in many directions, ran elastic bands between some of them, converged the saddles that mattered, and relaxed to both sides of each. The other methods were run only at the first site and r²SCAN's one or two highest tops, so they can miss their own highest. It's that atom's own barrier, with no field and no other defect. The charge is the whole cell's, and the barrier has no correction for its images. The film's strain energy is that of its atoms as they stand, with the guest taken away, over the untouched film. Its lasting change compares the last site with the first, each emptied and relaxed. Two of the film's atoms count as bonded up to 0.33 Å over their covalent radii's sum, unless both are Si, Ge, B or P and they share two or more N, O or C neighbours. A bond is listed as broken or made only if their distance also changes by over 0.5 Å, and a metal's contacts with metals, Si or Ge aren't listed.", "this_charge's_mean_energy_over_the_stablest_at_mid-gap_eV": {"r²SCAN": 0.0, "HSE06": 0.0}, "methods_spread_percent_of_r²SCAN's": 16, "methods_agree_on_the_cells'_order": true, "rates": {"about": "log₁₀ of the rate a second of such a move, from each method's mean barrier, with an assumed prefactor of 10¹³ a second, no field, and the film and the charge unchanged. An error of 0.2 eV is 1.5 powers of ten at 400 °C.", "100 °C": {"r²SCAN": -33.1, "r²SCAN+rVV10": -32.9, "PBEsol": -27.5, "HSE06": -33.9, "DD-PBE0": -34.9, "r²SCAN's_slowest_and_fastest_cells": [-34.0, -32.1]}, "400 °C": {"r²SCAN": -12.5, "r²SCAN+rVV10": -12.5, "PBEsol": -9.5, "HSE06": -13.0, "DD-PBE0": -13.6, "r²SCAN's_slowest_and_fastest_cells": [-13.1, -12.0]}}, "by_cell": {"cell 1": {"search": "5 paths that a learned potential proposed, 272 pulls and 9 bands met 191 sites and 40 converged saddles, in 14,437 force calls, of which the last 5,226 gained little or nothing.", "r²SCAN": {"lowest_site": {"film's_bonds_changed": {"broken": {"Zn–O": 15}, "made": {"Zn–O": 12}}, "neighbours_Å": "O 1.94, O 2.03, O 2.04", "cell's_moment_μB": 0, "film's_strain_energy_eV": 5.63}, "highest_top": {"distance_from_the_lowest_site_Å": 10.1, "film's_bonds_changed_since_then": {"broken": {"Zn–O": 20}, "made": {"Zn–O": 19}}, "neighbours_Å": "O 2.08, O 2.16, O 2.19, O 2.27, O 2.43", "guest's_Bader_charge_e": 2.01, "cell's_moment_μB": 0, "film's_strain_energy_eV": 5.48, "atoms_within_3.6_Å_of_the_guest_xyz": "O 1.59 0.56 1.21; O -1.26 1.03 1.42; O -0.24 2.10 -0.56; O -0.67 -0.15 -2.16; O -0.43 -2.27 -0.74; Si -1.63 2.26 0.38; Si -0.76 -1.78 -2.25; Zn 0.57 1.15 2.82; O -0.33 -0.77 3.05; Zn -1.73 1.42 -2.26; Zn 1.25 -2.92 -0.17; Si 2.90 -0.44 1.24; O -2.78 1.69 -0.64; O 2.54 -1.98 0.91; Zn 1.61 2.88 -0.58; O 2.53 -0.90 -2.15; Zn -2.23 -0.07 2.70; Zn -1.08 -2.65 2.03; O 2.57 1.69 -1.70"}, "hops": [{"neighbours_at_the_top_Å": "O 1.96, O 2.18, O 2.20, O 2.44", "neighbours_there_Å": "O 1.99, O 2.01, O 2.01", "guest_moves_Å": 0.3, "film's_largest_move_Å": 2.1, "lesser_sites_passed": 3}, {"neighbours_at_the_top_Å": "O 1.98, O 2.06, O 2.14, O 2.14", "guest_moves_Å": 3.3, "film's_largest_move_Å": 3.0, "lesser_sites_passed": 4}, {"neighbours_there_Å": "O 1.99, O 2.00, O 2.05, Zn 2.95", "guest_moves_Å": 2.3, "film's_largest_move_Å": 2.9, "lesser_sites_passed": 3}, {"neighbours_at_the_top_Å": "O 1.94, O 2.17, O 2.18, O 2.30, Zn 2.96", "guest_moves_Å": 0.6, "film's_largest_move_Å": 1.8, "lesser_sites_passed": 1}, {"top_is": "a site with next to no barrier beside it", "neighbours_at_the_top_Å": "O 2.05, O 2.06, O 2.16, O 2.17, Zn 2.86", "neighbours_there_Å": "O 2.04, O 2.09, O 2.10, O 2.32", "guest_moves_Å": 3.7, "film's_largest_move_Å": 1.6, "lesser_sites_passed": 6}, {"neighbours_at_the_top_Å": "O 2.08, O 2.16, O 2.19, O 2.27, O 2.43", "neighbours_there_Å": "O 2.12, O 2.12, O 2.20, O 2.24, O 2.28", "guest_moves_Å": 1.2, "film's_largest_move_Å": 1.4}], "film's_bonds_changed_at_the_end": {"broken": {"Zn–O": 19}, "made": {"Zn–O": 18}}, "lasting_change_in_the_film_eV": -1.16}}, "cell 2": {"search": "11 paths that a learned potential proposed, 537 pulls and 24 bands met 421 sites and 86 converged saddles, in 35,657 force calls, of which the last 5,789 gained little or nothing. It had gone on from a lower site that was found after it first ended.", "r²SCAN": {"lowest_site": {"film's_bonds_changed": {"broken": {"Zn–O": 33}, "made": {"Zn–O": 29}}, "neighbours_Å": "O 2.04, O 2.05, O 2.12, O 2.40", "guest's_Bader_charge_e": 2.04, "cell's_moment_μB": 0, "film's_strain_energy_eV": 4.94}, "highest_top": {"distance_from_the_lowest_site_Å": 3.0, "film's_bonds_changed_since_then": {"broken": {"Zn–O": 9}, "made": {"Zn–O": 12, "Si–O": 1}}, "guest's_Bader_charge_e": 2.06, "cell's_moment_μB": 0, "highest_filled_level": {"over_the_film's_valence_edge_eV": -0.21, "share_on_the_guest": 0.23}, "lowest_empty_level": {"over_the_film's_valence_edge_eV": 1.8, "share_on_the_guest": 0.46}, "film's_strain_energy_eV": 6.99, "atoms_within_3.6_Å_of_the_guest_xyz": "O 1.54 0.34 -1.26; O -0.92 1.94 -0.16; O 0.75 -1.89 0.70; O -0.95 -0.11 1.99; O -2.72 -0.31 0.04; Zn -2.51 1.17 -1.30; Si -2.55 -0.32 1.66; Zn 0.25 -1.51 2.68; O 2.51 1.14 1.39; Si -0.01 3.18 -0.68; Zn 3.31 0.04 -0.19; Si 0.15 -3.31 0.20; Si 2.17 -0.36 -2.65"}, "hops": [{"guest_moves_Å": 2.3, "film's_largest_move_Å": 3.3, "lesser_sites_passed": 7}, {"top_is": "the highest point of a pull or a band, as no saddle converged", "neighbours_there_Å": "O 2.06, O 2.06, O 2.09, O 2.09, Zn 3.05", "guest_moves_Å": 1.4, "film's_largest_move_Å": 2.4}, {"neighbours_at_the_top_Å": "O 1.96, O 2.04, O 2.25", "guest_moves_Å": 2.6, "film's_largest_move_Å": 2.1, "lesser_sites_passed": 1}, {"neighbours_there_Å": "O 1.96, O 2.03, O 2.07, O 2.49", "guest_moves_Å": 1.6, "film's_largest_move_Å": 2.3}, {"top_is": "the highest point of a pull or a band, as no saddle converged", "neighbours_there_Å": "O 2.00, O 2.06, O 2.08, O 2.14, Zn 3.05", "guest_moves_Å": 0.5, "film's_largest_move_Å": 1.6, "lesser_sites_passed": 1}, {"neighbours_at_the_top_Å": "O 2.06, O 2.08, O 2.30, O 2.37, O 2.48", "neighbours_there_Å": "O 2.03, O 2.04, O 2.05, O 2.50", "guest_moves_Å": 3.6, "film's_largest_move_Å": 2.1, "lesser_sites_passed": 2}], "film's_bonds_changed_at_the_end": {"broken": {"Zn–O": 14}, "made": {"Zn–O": 13, "Si–O": 1}}, "lasting_change_in_the_film_eV": -0.69}}}, "doubts": ["Some of these results are doubtful; see the notes after them."], "notes_on_the_results": {"doubts": ["The highest top in cell 2 is the highest point of a pull or a band, as no saddle converged, so it's rough, and more often too high than too low."]}, "run_times": ["further relaxations at one charge, in r²SCAN at the searches' cutoff, in our DFT code, 2 runs (113 atoms): 91 s each on one H100.", "a stretch of the search for hops, in r²SCAN at the searches' cutoff, in our DFT code, 6 runs (113 atoms): 307 to 1,364 s each on one H100.", "searches for saddles and their ends with a learned potential, and not DFT, 6 runs (113 atoms): 320 to 750 s each on one shared H100.", "saddles from proposed paths, in r²SCAN at the searches' cutoff, in our DFT code, 3 runs (113 atoms): 104 to 143 s each on one H100.", "bands that could complete a lower chain, in r²SCAN at the searches' cutoff, in our DFT code, 3 runs (113 atoms): 22 to 84 s each on one H100.", "single points in r²SCAN, with the search for lower states, in our DFT code, 9 runs (112 to 113 atoms): 106 to 420 s each on 8 vCPUs (AMD EPYC 9755).", "single points in r²SCAN, then r²SCAN+rVV10, then PBEsol, with the search for lower states, in our DFT code, 5 runs (113 atoms): 97 to 147 s each on 8 vCPUs (AMD EPYC 9755).", "single points in HSE06, then DD-PBE0, with the search for lower states, in our DFT code, 5 runs (113 atoms): 15 to 20 s each on one H100.", "relaxations of the film with the guest taken out, in r²SCAN at the searches' cutoff, in our DFT code, 3 runs (112 atoms): 272 to 789 s each on 4 vCPUs (AMD EPYC 9755)."]}